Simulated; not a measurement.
{"formula": "Ba2IrO5", "space_group": "Pnma", "property": "surface energy and band edges", "of": {"face": "(1 0 0)", "terminations": ["half a plane of O, with BaO at 0.15 Å beneath it as cut", "half a plane of O, with BaO at 0.15 Å beneath it as cut"]}, "method": {"name": "r²SCAN on a slab, with HSE06 for the band edges that are marked so", "program": "dft"}, "notes": ["The cut leaves half of one plane on each side, and a face that ends in a whole plane can have very different values.", "The cut breaks 25.9 Ba–O (2.69 to 3.35 Å) and 3.0 Ir–O (2.03 Å) bonds per nm², for the two new faces together.", "The slab's two sides end in the same planes, but their atoms may lie differently, so its energy and stress are their means, and any pair of numbers has one for each.", "The slab is bare and stoichiometric. A learned potential (PET-OMat) chose its cut and starting positions, from which r²SCAN relaxed it, with its middle held.", "The values leave out spin–orbit coupling.", "The remaining notes are on the crystal's structure and ground state.", "With spin–orbit coupling a gap in r²SCAN is usually too narrow, so it needn't be nearer the real one than the gap without.", "The magnetic orders were compared without spin–orbit coupling, which is strong on Ir, and can change which is lowest.", "r²SCAN can choose the wrong magnetic order, or give one to a crystal that really has none."], "caution": "Some of these results are doubtful; see the notes after them.", "values": {"mean_surface_energy_J_per_m2": null, "ionisation_energy_eV": null, "electron_affinity_eV": null}, "structure": {"cell": {"a": 7.348, "b": 5.684, "c": 11.553}, "sites": [["Ba", "4c", 0.0165, 0.25, 0.2128], ["Ba", "4c", 0.3358, 0.25, 0.9202], ["Ir", "4c", 0.3307, 0.25, 0.5637], ["O", "4a", 0, 0, 0], ["O", "4c", 0.2077, 0.25, 0.4127], ["O", "4c", 0.4752, 0.25, 0.6985], ["O", "8d", 0.1803, 0.0092, 0.6182]], "relaxed_in": "r²SCAN", "starting_structure": "a calculated one from the Alexandria database", "slab": {"atoms": 96, "thickness_A": 22.0, "surface_cell": {"a": 5.68, "b": 11.55, "gamma": 90.0}}}, "ground_state": {"method": "r²SCAN", "program": "dft", "energy_above_hull_meV_per_atom": 0, "magnetic_order": "antiferromagnetic"}, "notes_on_the_results": {"notes": ["The slab, or the cell that it's set against, may not have kept the crystal's state of spins and orbitals, since the slab has under a quarter of that cell's gap. So its figures are unreliable, and none is given as a value.", "The remaining notes are on the crystal's structure and ground state.", "The ground state's band edges weren't searched for again with spin–orbit coupling, so its gap with that may be too wide.", "Without a U, the gap in r²SCAN of a compound with moments on an open d shell can be several times too narrow."], "on_the_method": {"known_error": "None applies, since it gives no value."}}, "run_times": {"this_property": ["The learned potential PET-OMat, first guess at the structure, which DFT may not use (32 atoms): 8 s on 4 vCPUs (AMD EPYC).", "The learned potential PET-OMat, screening and relaxations of candidate slabs, 4 runs: from 2.6 min (at most 96 atoms, 1 face) to 7.8 min (at most 96 atoms, 11 faces) on 16 vCPUs, summing to 18 min.", "r²SCAN relaxation in a fixed cell (32 atoms, 12 k-points, spin-polarised, cell with vacuum, 5 steps): 3.1 min on 4 vCPUs (AMD EPYC).", "r²SCAN relaxation in a fixed cell, 7 runs (spin-polarised, cell with vacuum): from 1.9 min (64 atoms, 12 k-points, 5 steps) to 4.8 min (96 atoms, 8 k-points, 6 steps) on 16 vCPUs (AMD EPYC), summing to 24 min.", "r²SCAN single point, 4 runs (32 atoms, spin-polarised): from 68 s (9 k-points, cell with vacuum) to 2.4 min (90 k-points) on 4 vCPUs, summing to 6.5 min.", "r²SCAN single point, 11 runs (spin-polarised): from 23 s (32 atoms, 75 k-points) to 5.5 min (96 atoms, 15 k-points, cell with vacuum) on 16 vCPUs, summing to 25 min.", "r²SCAN single point with band energies, 5 runs (spin-polarised): from 41 s (32 atoms, 60 k-points, bands at 1 k-point) to 9.7 min (96 atoms, 15 k-points, bands at 22 k-points, cell with vacuum) on 16 vCPUs (AMD EPYC), summing to 28 min.", "r²SCAN single point with band energies (32 atoms, 18 k-points, bands at 1 k-point, spin-polarised): 38 s on 4 vCPUs (AMD EPYC).", "HSE06 single point with band energies (32 atoms, 18 k-points, bands at 5 k-points, spin-polarised): 2.1 min on 16 vCPUs (AMD EPYC).", "HSE06 single point (32 atoms, 9 k-points, spin-polarised, cell with vacuum): 28 min on 16 vCPUs (AMD EPYC).", "HSE06 single point, 3 runs (64 atoms, 6 k-points, spin-polarised, cell with vacuum): 57 to 87 min each on 32 vCPUs (AMD EPYC), summing to 3.7 h.", "Together these used 152 vCPU-hours.", "These runs were for 4 cuts of its faces together."]}}